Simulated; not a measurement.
{"formula": "Cu2V2O7", "space_group": "Fdd2", "property": "lattice thermal conductivity", "of": {"temperature_K": 600}, "method": {"name": "the phonons' Boltzmann equation with three-phonon, four-phonon and isotope scattering but none by spins, and wave-like tunnelling between branches, on forces from r²SCAN", "program": "The DFT code, phono3py 4.13 and FourPhonon 1.3, with our own scripts for the force constants", "known_error": "In our tests near 300 K, some in PBEsol, crystals that were too anharmonic for this method or had imaginary modes came out at 0.3 to 4 times the measured value."}, "notes": ["The forces are those of the antiferromagnetic state that was calculated, at 0 K. Heat that the spins carry is left out, and so is their scattering of phonons. That scattering would lower the lattice's part, above all where the spins are disordered. In our test at 300 K, MnF₂, MnO and MnTe, and NiO and Fe₂O₃ with a U, came out at 0.7 to 1.4 times their measured conductivities, but Cr₂O₃ at 3.4 times.", "An element's sites are numbered in the order in which the structure lists them.", "Wavevectors q are in the reciprocal axes of the conventional cell.", "The remaining notes are on the crystal's structure and ground state.", "A real form can lie above another if it is made at high pressure or temperature. DFT can also misrank two forms, as r²SCAN puts rutile above anatase, and hcp Co above bcc.", "r²SCAN can choose the wrong magnetic order, or give one to a crystal that really has none."], "caution": "Some of these results are doubtful; see the notes after them.", "values": {"conductivity_W_per_m_K": null}, "structure": {"cell": {"a": 8.594, "b": 20.524, "c": 6.371}, "sites": [["Cu", "16b", 0.1184, 0.0851, 0], ["V", "16b", 0.0958, 0.3002, 0.7309], ["O", "8a", 0, 0, 0.3985], ["O", "16b", 0.0562, 0.248, 0.2713], ["O", "16b", 0.0586, 0.3563, 0.5279], ["O", "16b", 0.0987, 0.0883, 0.7036]], "relaxed_in": "r²SCAN", "starting_structure": "a measured one from the Crystallography Open Database"}, "ground_state": {"method": "r²SCAN", "program": "dft", "energy_above_hull_meV_per_atom": 8, "magnetic_order": "antiferromagnetic"}, "notes_on_the_results": {"notes": ["The conductivity isn't settled, since the calculation gives its phonons a mean width of 15.1% of their frequencies, counting none as over 100%, which is too wide for the method, whose limit is 8%. That width may be the method's error, since the crystal has stiff bonds, with phonons up to 987 cm⁻¹, and where such bonds swing, as in a molecular ion, this method can overstate four-phonon scattering. Without four-phonon scattering, whose calculated rates are unsure once they are so high, the mean width would be 6.4%. The fitted force constants give no imaginary phonon.", "The solution itself came to 1.10 W/(m K), as a mean over directions. That and the figures below may be far off, and count as no values. In our tests, crystals that were too anharmonic mostly came out at 0.4 to 0.9 times their measured conductivities, but CuI at 4 times. The force constants were fitted to the forces in 70 randomly displaced supercells, with Born charges found by perturbation theory with PBEsol+U, on the crystal as relaxed in that, with a U of 7 eV on Cu and 2.4 eV on V.", "By direction, the solution came to 0.95 W/(m K) along a, 1.01 along b and 1.34 along c.", "The heat capacity is 2.95 MJ/(m³ K). In displacements as large as classical thermal motion's, the cubic forces are 23% of the harmonic ones. The strongest bonds set that figure, which says little of a loosely held atom. Over all the modes, most of which carry little heat, the phonons' widths are on average 15.1% of their frequencies, and would be 6.4% without four-phonon scattering. Four-phonon collisions make 50% of the scattering of those that carry the heat.", "Half of the heat is carried by phonons below 126 cm⁻¹, and nine tenths below 398, in a spectrum that reaches 987 and whose widest gap runs from 555 to 685. Half is carried by free paths of over 0.45 nm, in modes that hold 6.4% of the heat capacity. Half is carried by phonons that are faster than 1.7 km/s, and half by those that live longer than 0.29 ps. These medians follow whichever modes still carry the heat, so more scattering can raise them.", "By frequency, in steps of 100 cm⁻¹ from zero, the shares of the heat are 42, 27, 13, 8, 2, 1, 0 and 3%, with 4% above 800. By branch, counted from the lowest at each wavevector, the first 6 carry 14, 7, 8, 1, 2 and 2%, and the other 60 together 66%.", "These are the 8 modes with the largest shares of the heat on this mesh of 300 wavevectors, each with its number of equivalent wavevectors, its frequency, speed and lifetime, and their joint share: branch 3 at q = (0, 1/3, 0), ×2, 28 cm⁻¹, 4.9 km/s, 6.8 ps, 6.3%; branch 1 at q = (1/5, 0, 0), ×2, 23 cm⁻¹, 2.9 km/s, 3.7 ps, 2.0%; branch 1 at q = (1/5, 1/3, 1/5), ×8, 29 cm⁻¹, 1.9 km/s, 1.5 ps, 1.3%; branch 2 at q = (0, 1/3, 0), ×2, 17 cm⁻¹, 3.0 km/s, 3.6 ps, 1.3%; branch 1 at q = (0, 1/3, 1/5), ×4, 33 cm⁻¹, 2.4 km/s, 1.4 ps, 1.2%; branch 1 at q = (0, 0, 1/5), ×2, 29 cm⁻¹, 2.6 km/s, 1.8 ps, 1.2%; branch 2 at q = (1/5, 1/3, 0), ×4, 28 cm⁻¹, 3.0 km/s, 1.1 ps, 1.1%; branch 1 at q = (1/5, 1/3, 0), ×4, 16 cm⁻¹, 2.3 km/s, 1.8 ps, 1.0%. The modes nearest Γ also stand for the longer waves that the mesh misses, so their shares, and those of the lowest frequencies, depend on the mesh. The four-phonon rates are sampled at random, so the lifetime and share of a mode that is scattered mostly that way can be far off.", "It would be 43% higher without four-phonon scattering, the same with one isotope of each element, and 1% higher by relaxation times. Tunnelling between modes gives 77% of it, or 0.85 W/(m K), which is left out of the shares of the heat above. In grains of 100 nm, whose walls scatter every phonon, it is 1.09 W/(m K), or 99% as much. Of the heat in those grains, tunnelling aside, half is carried below 130 cm⁻¹ and nine tenths below 407, and the lowest three branches carry 27%. With the bulk crystal's tunnelling, the conductivity within such a grain is 0.94 W/(m K) along a, 1.00 along b and 1.34 along c. Tunnelling isn't calculated again for the mean values without four-phonon scattering, with one isotope of each element and in grains, but is held at 0.85 W/(m K).", "By the fitted force constants, the lowest optical mode at Γ is 43 cm⁻¹, with 65% of its kinetic energy on O (29% on O1 and 27% on O2), 24% on Cu and 11% on V; and the lowest mode of the waves that double the cell, at q = (1/2, 1/2, 1/2), is 29 cm⁻¹, with 47% of its kinetic energy on O (20% on O2 and 17% on O1), 43% on Cu and 10% on V. Under 40 cm⁻¹ the fit can be off by tens of cm⁻¹, and can hide a weak instability.", "At 600 K its phonons are strongly damped. Heat then also shifts their frequencies, which is left out, and can change the value by a third or more. The widths and the four-phonon share may be too high, and the conductivity too low, since the crystal has stiff bonds, with phonons up to 987 cm⁻¹, and where such bonds swing, as in a molecular ion, this method can overstate four-phonon scattering.", "A separate calculation of its harmonic spectrum, by frozen waves, found no imaginary mode at its own wavevectors.", "The remaining notes are on the crystal's structure and ground state.", "The crystal lies 8 meV per atom above another structure of this formula, a measured one (COD 9009357) in space group C2/c.", "Without a U, the gap in r²SCAN of a compound with moments on an open d shell can be several times too narrow."]}, "run_times": {"this_property": ["Drawing of randomly displaced supercells: 1 s on 4 vCPUs (AMD EPYC).", "r²SCAN single point, 74 runs (spin-polarised): from 24 s (66 atoms, 2×2×2 k-mesh) to 1.9 min (88 atoms, 2×2×2 k-mesh) on 16 vCPUs, summing to 69 min.", "PBEsol+U single point, 4 runs (22 atoms, spin-polarised): from 16 s (25 k-points, light settings) to 37 s (48 k-points) on 4 vCPUs (AMD EPYC), summing to 1.7 min.", "PBEsol+U single point (22 atoms, 135 k-points, spin-polarised): 27 s on 16 vCPUs (AMD EPYC).", "PBEsol+U search for the lowest filling of the orbitals, 2 runs (22 atoms, 9 k-points, spin-polarised, light settings): 13 to 28 s each on 4 vCPUs (AMD EPYC).", "PBEsol+U relaxation (22 atoms, 48 k-points, spin-polarised, 7 steps): 24 s on 16 vCPUs (AMD EPYC).", "PBEsol+U single point with band energies, 2 runs (22 atoms, 135 k-points, spin-polarised): 35 s (bands at 25 k-points) and 56 s (bands at 90 k-points) on 16 vCPUs (AMD EPYC).", "PBEsol+U DFPT permittivity and Born charges with their ground state (22 atoms, 75 k-points, 144-point k-mesh for the field's response in a reduced basis, spin-polarised): 7.5 min on 16 vCPUs (AMD EPYC).", "phono3py and FourPhonon, phonon Boltzmann transport with three-phonon scattering and randomly sampled four-phonon processes, after a fit of force constants to given forces (22 atoms, 300 three-phonon q-points): 4.6 min on 16 vCPUs (AMD EPYC).", "Together these used 22 vCPU-hours."]}}